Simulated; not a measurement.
{"formula": "Y4PdBi", "space_group": "P2_1/m", "property": "orbital make-up of the electronic states", "method": {"name": "r²SCAN, with Löwdin's projections of the states", "program": "our DFT code", "known_error": "In our tests on 61 crystals, our DFT code and VASP agreed within 0.05 eV on a centre and 1 point on a share nine times in ten, but another choice of orbitals often changes a share by 10 to 60% of itself, and typically moves a centre by 0.1 eV, or by 0.3 for an early metal's d and 0.7 for a metal's p."}, "notes": ["Our DFT code projects the states on free atoms' orbitals, made orthogonal by Löwdin's method, and our own script averages over energy, so counts and shares are approximate.", "A shell's centre is the mean energy of the middle 80% of its filled states, over all its element's atoms, and its marks are the means around their 10% and 90% points. Its count includes its share of the bonds, so a formally empty shell has one too.", "Energies are from the Fermi level, and states are counted down to −12 eV, or −17 for Y 4d, Bi 6s and Bi 6p. A shell may have gaps between its marks, so its centre is a mean and needn't be a level. Weight in a distant band can pull a mark far out, and the centre too.", "Densities of states are of both spins, and are converged to about 5%, except beside narrow peaks and in dips. Those at the Fermi level are averaged over about 0.1 eV, so beside a steep edge they take in its tail.", "The rest of the states lies in shells that aren't named, such as most elements' outer s, or in no orbital, as between the atoms. Most metals' empty p shells aren't projected on, so their neighbours' counts and shares take in part of that weight.", "The d shell of Y is wide enough to take in part of the neighbours' states, so its weight in the filled states and at the Fermi level can be too high.", "These states are calculated without spin–orbit coupling, which would split Bi 6p."], "caution": "The crystal's structure or ground state is in some doubt; see the notes after the results.", "structure": {"cell": {"a": 6.268, "b": 6.708, "c": 8.646, "beta": 109.2}, "sites": [["Y", "2e", 0.0651, 0.25, 0.4031], ["Y", "2e", 0.1068, 0.25, 0.8889], ["Y", "4f", 0.4948, 0.0005, 0.2924], ["Pd", "2e", 0.7651, 0.25, 0.5712], ["Bi", "2e", 0.7047, 0.25, 0.0458]], "relaxed_in": "r²SCAN", "starting_structure": "a calculated one from the Alexandria database"}, "values": {"filled_shells": {"Y 4d": {"electrons_per_atom": 2.0, "centre_eV": -1.6, "lower_mark_eV": -4.1, "upper_mark_eV": -0.2}, "Pd 4d": {"electrons_per_atom": 9.2, "centre_eV": -3.72, "lower_mark_eV": -4.0, "upper_mark_eV": -3.3}, "Bi 6s": {"electrons_per_atom": 1.6, "centre_eV": -11.35, "lower_mark_eV": -11.6, "upper_mark_eV": -10.0}, "Bi 6p": {"electrons_per_atom": 3.8, "centre_eV": -2.94, "lower_mark_eV": -4.3, "upper_mark_eV": -1.5}}, "states_at_the_fermi_level_per_eV_per_atom": 0.72, "mean_states_per_eV_per_atom_in_ranges_from_the_fermi_level": {"−1.5 to 0 eV": 0.7, "−0.3 to 0 eV": 0.87, "0 to 0.3 eV": 0.93, "0 to 1.5 eV": 1.0}, "shares_at_the_fermi_level_percent": {"Y 4d": 79, "Bi 6p": 3, "Pd 4d": 3, "the rest": 15}, "states_at_the_fermi_level_per_eV_per_atom_of_its_element": {"Y 4d": 0.85, "Pd 4d": 0.12, "Bi 6s": 0.015, "Bi 6p": 0.12}}, "ground_state": {"method": "r²SCAN", "program": "our DFT code", "energy_above_hull_meV_per_atom": 62, "magnetic_order": "ferromagnetic", "kind_of_order_is_decided_in_this_method": false}, "notes_on_the_results": {"notes": ["Within 1.5 eV of the Fermi level the density of states, per eV and atom and averaged over about 0.1 eV, is highest (1.21) at +1.40 eV. Within 1.5 eV of the Fermi level it is lowest (0.44) at the lower end of that range.", "The remaining notes are on the crystal's structure and ground state.", "The magnetic order is undecided, since the lowest states are too close to rank with confidence. DFT often gives a metal weak moments that the real one lacks, so this one's may not be real."]}, "run_times": {"this_property": ["Our DFT code, r²SCAN single point with density of states (12 atoms, 180 k-points, 880-point k-mesh for the density of states, spin-polarised): 2.6 min on 16 vCPUs (AMD EPYC)."]}}